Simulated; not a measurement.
{"formula": "BaCu(PO4)Cl", "space_group": "P2_12_12_1", "property": "magnetic ground state among collinear orders", "method": {"name": "r²SCAN", "program": "dft", "known_error": "On insulators without a U in our tests, it told rightly whether a magnet has a net moment or is an antiferromagnet in 124 of 135, missed measured ordered moments by 0.4 μB on average, and gave an order to 9 of 22 that really have none. Its competing phases and elements may have used one too. Put on one zero, their energies agreed within 0.13 meV per atom in nine of ten, but about one magnetic run in fifty ended in another state."}, "notes": ["The moments are spins alone, and a site's is that within a sphere whose radius is about 0.4 of its atom's shortest bond.", "A label such as O1 counts that element's sites, in the structure's order."], "caution": "Some of these results are doubtful; see the notes after them.", "structure": {"cell": {"a": 7.291, "b": 7.9, "c": 8.693}, "sites": [["Ba", "4a", 0.1265, 0.0169, 0.2039], ["Cu", "4a", 0.1354, 0.484, 0.6833], ["P", "4a", 0.1267, 0.6843, 0.9191], ["O", "4a", 0.0255, 0.0774, 0.6555], ["O", "4a", 0.0777, 0.8749, 0.914], ["O", "4a", 0.1632, 0.6399, 0.0884], ["O", "4a", 0.2062, 0.3509, 0.3131], ["Cl", "4a", 0.1723, 0.7358, 0.46]], "relaxed_in": "r²SCAN", "starting_structure": "a calculated one from the Materials Project"}, "values": {"magnetic_order": "antiferromagnetic", "kind_of_order_is_decided_in_this_method": true, "net_moment_μB_per_formula_unit": 0.0, "site_moments_μB": {"Cu": [0.68, -0.68], "O1": [0.07, -0.07], "O2": [0.05, -0.05], "O3": [0.04, -0.04], "O4": [0.07, -0.07]}, "list_of_orders": [{"order": "the ground state's order (spins opposed in all of the Cu–Cu pairs at 4.57 Å and all at 4.66 Å)", "energy_meV_per_magnetic_atom": -3.7}, {"order": "spins opposed in all of the Cu–Cu pairs at 4.57 Å and half at 4.66 Å", "energy_meV_per_magnetic_atom": -3.0}, {"order": "spins opposed in half of the Cu–Cu pairs at 4.57 Å and all at 4.66 Å", "energy_meV_per_magnetic_atom": -2.9}, {"order": "spins opposed in all of the Cu–Cu pairs at 4.57 Å and none at 4.66 Å", "energy_meV_per_magnetic_atom": -2.7}, {"order": "parallel spins", "energy_meV_per_magnetic_atom": 0}]}, "ground_state": {"method": "r²SCAN", "program": "dft", "energy_above_hull_meV_per_atom": 0}, "notes_on_the_results": {"notes": ["By their coarse meshes of k-points, the list's energies can be several meV off.", "Spins are opposed in all of the Cu–Cu pairs at 4.57 Å and in all at 4.66 Å. The spins form alternating (100) layers, 1.7 to 2.0 Å apart.", "This is the lowest state found from 13 collinear starts. The list's distances and energies, per Cu, are from rougher runs with fewer k-points, on the structure relaxed from parallel spins. With the full k-points, and relaxed only where that promised a gain, this state lies 3.7 meV per Cu below parallel spins. Relaxing this order promised next to no gain, so its structure is the one to which the parallel start relaxed. The list leaves out further states, from −2.5 up.", "Without a U, the gap in r²SCAN of a compound with moments on an open d shell can be several times too narrow."]}}